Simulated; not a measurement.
{"formula": "TlLa2InO6", "space_group": "P2_1/c", "property": "electric field gradients and quadrupole couplings", "method": {"name": "r²SCAN", "program": "dft", "known_error": "In our tests on 74 crystals, 83 quadrupole couplings of various elements lay typically 10% from the measured ones, and within 25% four times in five, though small ones can be far off."}, "notes": ["The gradients are for atoms at rest. Vzz is the tensor's principal value of largest size. A coupling is the size of eQVzz/h, for the isotope's tabulated quadrupole moment Q (Stone, IAEA, INDC(NDS)-0833, 2021). A site's number counts its element's sites in the structure's order.", "Spin–orbit coupling is left out, which can move the gradients at and beside Tl and In. In our tests it moved some heavy elements' by next to nothing, and Bi's in Bi₂Se₃ by over half.", "We haven't compared a gradient at Tl with measurement, so the known error doesn't cover it.", "The remaining notes are on the crystal's structure and ground state.", "The gap of an oxide of Zn, Cd, In or tetravalent Sn in r²SCAN is often half the real one."], "caution": "Some of these results are doubtful; see the notes after them.", "values": {"sites": {"Tl": {"Vzz_1e21_V_per_m2": 6.83, "asymmetry": 0.51}, "La": {"Vzz_1e21_V_per_m2": -14.9, "asymmetry": 0.49, "isotope": "139La", "quadrupole_coupling_size_MHz": 74.0, "highest_NQR_line_MHz": 15.5}, "In": {"Vzz_1e21_V_per_m2": -2.65, "asymmetry": 1.0, "isotope": "115In", "quadrupole_coupling_size_MHz": 49.4, "highest_NQR_line_MHz": 7.53}, "O1": {"Vzz_1e21_V_per_m2": 6.72, "asymmetry": 0.16, "isotope": "17O", "quadrupole_coupling_size_MHz": 4.16, "highest_NQR_line_MHz": 1.24}, "O2": {"Vzz_1e21_V_per_m2": 6.85, "asymmetry": 0.13, "isotope": "17O", "quadrupole_coupling_size_MHz": 4.24, "highest_NQR_line_MHz": 1.27}, "O3": {"Vzz_1e21_V_per_m2": 6.36, "asymmetry": 0.26, "isotope": "17O", "quadrupole_coupling_size_MHz": 3.94, "highest_NQR_line_MHz": 1.17}}}, "structure": {"cell": {"a": 5.774, "b": 6.056, "c": 10.156, "beta": 124.5}, "sites": [["Tl", "2a", 0, 0, 0], ["La", "4e", 0.2312, 0.0586, 0.7489], ["In", "2d", 0.5, 0, 0.5], ["O", "4e", 0.1346, 0.1886, 0.4376], ["O", "4e", 0.2463, 0.7005, 0.4323], ["O", "4e", 0.3811, 0.0549, 0.257]], "relaxed_in": "r²SCAN", "starting_structure": "a calculated one from the Alexandria database"}, "ground_state": {"method": "r²SCAN", "program": "dft", "energy_above_hull_meV_per_atom": 23, "magnetic_order": "none"}, "notes_on_the_results": {"notes": ["By Löwdin's projections, In's p orbital along the axis of Vzz holds 0.43 electrons, and the two across it 0.42 each on average. These counts move charge from anions to cations, so they compare only between sites with like neighbours, and to about 0.03 electron. In our tests an imbalance of under 0.2 electron followed the gradient poorly.", "Where the asymmetry is near 1, Vzz's sign and axis say little."]}, "run_times": {"this_property": ["r²SCAN single point with electric field gradients (20 atoms, 140 k-points): 6 s on 16 vCPUs (AMD EPYC).", "r²SCAN single point (20 atoms, 140 k-points): 19 s on 16 vCPUs (Intel Xeon).", "Together these used 6.7 vCPU-minutes."]}}